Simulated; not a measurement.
{"formula": "La2CoPtO6", "space_group": "P2_1/c", "property": "phonon spectrum", "method": {"name": "harmonic phonons by finite displacements in r²SCAN+U", "program": "The DFT code for the forces and phonopy 4.13 for the interpolation, with our own scripts for the force constants and sums", "known_error": "In our tests of r²SCAN on magnetic insulators, mostly with a U, the highest optical frequency at Γ, without any longitudinal shift, was typically 1% from the measured one and at worst 35% (17 crystals), and the entropy, which lacks the spins' part, up to 22% too low (4)."}, "notes": ["The force constants are from frozen waves at 8 distinct wavevectors, on a superlattice that is at least 11 Å across.", "The LO–TO splitting is from Born charges and ε∞ found by perturbation theory with PBEsol+U, on the crystal as relaxed in PBEsol+U, with a U of 3.32 eV on Co, so the longitudinal modes and the highest frequency are less sure than the rest.", "The optical frequencies at Γ are without the shift of the longitudinal modes.", "The sums over the modes are given whether or not the crystal survives to each temperature, and leave out anharmonicity, thermal expansion and the spins' part.", "An instability between the calculated wavevectors could be missed, as could a weak one to a uniform strain.", "The Debye temperature is that of a Debye spectrum with the same mean frequency, and can lie far from the usual one, which rests on the sound waves.", "The dispersion's lines are in the reciprocal axes of the conventional cell, and run from Γ up to the wave that doubles the primitive cell. A point with * is interpolated, which is least sure for the lowest branches, and can make a real mode imaginary. At ζ = 0 the longitudinal modes have their shift for that direction.", "Wavevectors q are in the reciprocal axes of the conventional cell.", "The values leave out spin–orbit coupling.", "The remaining notes are on the crystal's structure and ground state.", "In our tests on oxides, the gap in r²SCAN with a U missed measured ones by 0.5 eV on average, and was about as often too wide as too narrow.", "r²SCAN+U can choose the wrong magnetic order, or give one to a crystal that really has none."], "structure": {"cell": {"a": 5.576, "b": 5.719, "c": 9.688, "beta": 125.13}, "sites": [["La", "4e", 0.2385, 0.0482, 0.7501], ["Co", "2a", 0, 0, 0], ["Pt", "2d", 0.5, 0, 0.5], ["O", "4e", 0.1611, 0.2022, 0.4543], ["O", "4e", 0.251, 0.7105, 0.4518], ["O", "4e", 0.3403, 0.024, 0.2521]], "relaxed_in": "r²SCAN+U (U = 2.3 eV on Co)", "starting_structure": "a calculated one from the Open Quantum Materials Database"}, "values": {"has_imaginary_modes": false, "highest_frequency_cm-1": 640, "optical_frequencies_at_gamma_cm-1": [78, 90, 93, 112, 118, 128, 129, 134, 134, 135, 141, 143, 152, 153, 153, 181, 196, 205, 212, 218, 220, 228, 235, 241, 249, 258, 269, 280, 288, 290, 297, 327, 331, 337, 358, 370, 376, 380, 387, 404, 404, 412, 447, 451, 452, 536, 538, 553, 554, 555, 562, 564, 568, 572, 594, 616, 616], "highest_longitudinal_frequency_at_gamma_cm-1": 621, "frequencies_at_zone_boundary_cm-1": {"q = (0, 0, 1/2)": [53, 53, 59, 59, 103, 103, 110, 110, 119, 119, 130, 130, 136, 136, 141, 141, 177, 177, 190, 190, 205, 205, 217, 217, 229, 229, 243, 243, 271, 271, 281, 281, 307, 307, 322, 322, 347, 347, 377, 377, 382, 382, 403, 403, 445, 445, 449, 449, 537, 537, 552, 552, 564, 564, 573, 573, 611, 611, 627, 627], "q = (1/2, 1/2, 1/2)": [63, 63, 78, 78, 94, 94, 103, 103, 112, 112, 128, 128, 138, 138, 145, 145, 152, 152, 192, 192, 202, 202, 205, 205, 222, 222, 243, 243, 275, 275, 292, 292, 318, 318, 325, 325, 344, 344, 371, 371, 400, 400, 409, 409, 448, 448, 450, 450, 545, 545, 555, 555, 567, 567, 569, 569, 593, 593, 616, 616], "q = (1/2, 1/2, 0)": [68, 68, 74, 74, 93, 93, 97, 97, 116, 116, 122, 122, 140, 140, 144, 144, 170, 170, 190, 190, 195, 195, 214, 214, 218, 218, 236, 236, 276, 276, 302, 302, 308, 308, 321, 321, 350, 350, 365, 365, 397, 397, 402, 402, 442, 442, 456, 456, 537, 537, 553, 553, 560, 560, 580, 580, 608, 608, 619, 619], "q = (1/2, 0, 1/2)": [69, 69, 76, 76, 92, 92, 114, 114, 116, 116, 134, 134, 136, 136, 150, 150, 156, 156, 184, 184, 208, 208, 210, 210, 225, 225, 246, 246, 261, 261, 272, 272, 320, 320, 328, 328, 341, 341, 372, 372, 383, 383, 400, 400, 449, 449, 464, 464, 508, 508, 560, 560, 572, 572, 584, 584, 608, 608, 629, 629], "q = (0, 1/2, 1/2)": [71, 71, 78, 78, 83, 83, 95, 95, 122, 122, 127, 127, 145, 145, 161, 161, 165, 165, 184, 184, 199, 199, 213, 213, 217, 217, 252, 252, 259, 259, 302, 302, 303, 303, 330, 330, 355, 355, 378, 378, 380, 380, 400, 400, 450, 450, 451, 451, 507, 507, 510, 510, 586, 586, 594, 594, 611, 611, 640, 640], "q = (0, 1/2, 0)": [72, 72, 77, 77, 95, 95, 107, 107, 118, 118, 123, 123, 127, 127, 152, 152, 160, 160, 190, 190, 209, 209, 212, 212, 219, 219, 252, 252, 263, 263, 289, 289, 295, 295, 334, 334, 358, 358, 380, 380, 390, 390, 403, 403, 434, 434, 456, 456, 510, 510, 559, 559, 564, 564, 588, 588, 607, 607, 630, 630], "q = (1/2, 0, 0)": [76, 83, 84, 86, 92, 96, 102, 104, 115, 116, 118, 119, 144, 149, 155, 163, 164, 165, 177, 178, 198, 201, 201, 211, 220, 228, 248, 249, 263, 264, 284, 284, 290, 306, 331, 338, 339, 341, 372, 375, 382, 382, 398, 399, 448, 456, 465, 471, 504, 504, 520, 523, 582, 583, 592, 592, 612, 614, 637, 640]}, "dispersion_cm-1": {"(ζ, 0, 0)": {"ζ = 0": [0, 0, 0, 78, 90, 93, 112, 118, 129, 129, 134, 134, 135, 143, 152, 153, 153, 170, 181, 196, 205, 212, 218, 228, 232, 235, 241, 250, 258, 269, 280, 290, 297, 302, 327, 331, 338, 358, 370, 376, 380, 387, 404, 405, 447, 447, 452, 459, 537, 538, 554, 555, 562, 564, 568, 572, 594, 616, 616, 616], "ζ = 1/4*": [52, 53, 66, 84, 95, 96, 105, 115, 121, 122, 126, 132, 134, 140, 144, 150, 155, 171, 184, 186, 201, 209, 213, 223, 224, 234, 239, 249, 259, 274, 278, 282, 301, 308, 326, 327, 339, 348, 376, 378, 385, 388, 395, 399, 442, 453, 457, 466, 515, 519, 536, 547, 574, 577, 580, 581, 604, 612, 626, 632], "ζ = 1/2": [76, 83, 84, 86, 92, 96, 102, 104, 115, 116, 118, 119, 144, 149, 155, 163, 164, 165, 177, 178, 198, 201, 201, 211, 220, 228, 248, 249, 263, 264, 284, 284, 290, 306, 331, 338, 339, 341, 372, 375, 382, 382, 398, 399, 448, 456, 465, 471, 504, 504, 520, 523, 582, 583, 592, 592, 612, 614, 637, 640]}, "(0, ζ, 0)": {"ζ = 0": [0, 0, 0, 78, 90, 93, 115, 118, 128, 131, 133, 134, 135, 141, 151, 152, 153, 170, 181, 196, 208, 212, 218, 220, 233, 238, 241, 249, 258, 269, 280, 288, 291, 297, 327, 337, 358, 370, 376, 379, 380, 387, 404, 404, 412, 447, 451, 456, 536, 553, 554, 555, 562, 564, 568, 569, 594, 616, 616, 617], "ζ = 1/4*": [39, 41, 59, 81, 93, 99, 110, 111, 120, 125, 132, 132, 133, 140, 145, 149, 156, 159, 190, 194, 205, 209, 216, 221, 222, 228, 248, 250, 262, 272, 277, 290, 296, 298, 323, 337, 358, 366, 376, 378, 386, 400, 400, 408, 410, 446, 453, 457, 524, 524, 549, 556, 564, 568, 581, 585, 597, 612, 623, 627], "ζ = 1/2": [72, 72, 77, 77, 95, 95, 107, 107, 118, 118, 123, 123, 127, 127, 152, 152, 160, 160, 190, 190, 209, 209, 212, 212, 219, 219, 252, 252, 263, 263, 289, 289, 295, 295, 334, 334, 358, 358, 380, 380, 390, 390, 403, 403, 434, 434, 456, 456, 510, 510, 559, 559, 564, 564, 588, 588, 607, 607, 630, 630]}, "(0, 0, ζ)": {"ζ = 0": [0, 0, 0, 78, 90, 93, 112, 118, 129, 129, 134, 135, 137, 143, 152, 153, 153, 169, 181, 196, 205, 212, 219, 226, 228, 235, 241, 254, 258, 269, 282, 290, 297, 307, 327, 331, 338, 358, 370, 376, 380, 387, 404, 412, 434, 447, 451, 452, 536, 538, 553, 554, 562, 564, 568, 572, 594, 616, 616, 621], "ζ = 1/4*": [27, 30, 57, 74, 81, 94, 112, 118, 126, 128, 132, 133, 134, 138, 145, 148, 166, 175, 183, 194, 203, 211, 217, 225, 230, 232, 236, 251, 263, 274, 281, 283, 302, 309, 323, 328, 340, 353, 374, 376, 378, 387, 403, 409, 439, 447, 451, 451, 537, 538, 553, 553, 563, 564, 570, 574, 601, 614, 620, 626], "ζ = 1/2": [53, 53, 59, 59, 103, 103, 110, 110, 119, 119, 130, 130, 136, 136, 141, 141, 177, 177, 190, 190, 205, 205, 217, 217, 229, 229, 243, 243, 271, 271, 281, 281, 307, 307, 322, 322, 347, 347, 377, 377, 382, 382, 403, 403, 445, 445, 449, 449, 537, 537, 552, 552, 564, 564, 573, 573, 611, 611, 627, 627]}}, "density_of_states": {"bin_width_cm-1": 40, "percent_of_modes": [0, 5, 10, 12, 6, 10, 6, 6, 6, 8, 2, 6, 2, 5, 7, 6]}, "mean_frequency_cm-1": 305, "mean_frequency_by_element_cm-1": {"La": 130, "Co": 214, "Pt": 190, "O": 398}, "debye_temperature_of_the_mean_frequency_K": 586, "widest_gap_cm-1": 33, "branch_groups": [{"branches": 48, "range_cm-1": [0, 471], "kinetic_energy_percent": {"O": 51, "La": 25, "Co": 12, "Pt": 11}}, {"branches": 12, "range_cm-1": [504, 640], "kinetic_energy_percent": {"O": 95}}], "zero_point_energy_meV_per_atom": 56.8, "vibrational_free_energy_meV_per_atom": {"50 K": 57, "100 K": 54, "200 K": 43, "298 K": 24, "600 K": -74, "1000 K": -260}, "vibrational_entropy_J_per_K_mol_atoms": {"50 K": 1.8, "100 K": 6.2, "200 K": 15.3, "298 K": 22.7, "600 K": 38.2, "1000 K": 50.5}, "isochoric_heat_capacity_J_per_K_mol_atoms": {"50 K": 3.8, "100 K": 9.5, "200 K": 16.8, "298 K": 20.3, "600 K": 23.6, "1000 K": 24.4}, "isochoric_specific_heat_at_298_K_J_per_g_K": 0.323, "mean_on_site_force_constant_N_per_m": {"La": 175, "Co": 176, "Pt": 630, "O": 170}, "rms_displacement_along_one_axis_at_298_K_Å": {"La": 0.076, "Co": 0.071, "Pt": 0.057, "O": 0.087}, "rms_displacement_along_one_axis_at_0_K_Å": {"La": 0.034, "Co": 0.039, "Pt": 0.026, "O": 0.057}, "rms_displacement_by_axis_at_298_K_Å": {"La": {"a": 0.077, "b": 0.077, "c": 0.074}, "Co": {"a": 0.071, "b": 0.072, "c": 0.068}, "Pt": {"a": 0.057, "b": 0.057, "c": 0.056}, "O": {"a": 0.085, "b": 0.089, "c": 0.086}}}, "ground_state": {"method": "r²SCAN+U", "program": "dft", "energy_above_hull_meV_per_atom": 0, "magnetic_order": "antiferromagnetic"}, "notes_on_the_results": {"notes": ["The zone's boundary is listed only where a wave doubles the cell. The softest mode there has 52% of its kinetic energy on La, 27% on Pt and 14% on O, and moves the atoms mostly along a. La moves furthest.", "The forces are those of its calculated antiferromagnetic order at 0 K."]}, "run_times": {"this_property": ["r²SCAN+U single point, 146 runs (spin-polarised): from 71 s (40 atoms, 64 k-points) to 11 min (80 atoms, 32 k-points) on 16 vCPUs, summing to 14 h.", "PBEsol+U single point, 2 runs (40 atoms, 16 k-points, spin-polarised): 47 to 95 s each on 4 vCPUs (AMD EPYC).", "PBEsol+U single point (40 atoms, 80 k-points, spin-polarised): 50 s on 16 vCPUs (AMD EPYC).", "PBEsol+U search for the lowest filling of the orbitals (40 atoms, 9 k-points, spin-polarised, light settings): 3.1 min on 4 vCPUs (AMD EPYC).", "PBEsol+U relaxation (40 atoms, 16 k-points, spin-polarised, 6 steps): 45 s on 16 vCPUs (AMD EPYC).", "PBEsol+U single point with band energies, 3 runs (40 atoms, 80 k-points, spin-polarised): from 59 s (bands at 42 k-points) to 91 s (bands at 61 k-points) on 16 vCPUs (AMD EPYC), summing to 3.8 min.", "PBEsol+U DFPT permittivity and Born charges with their ground state (40 atoms, 32 k-points, 128-point k-mesh for the field's response in a reduced basis, spin-polarised): 8.8 min on 32 vCPUs (AMD EPYC).", "phonopy, phonon spectrum and thermal properties from given force constants (20 atoms): 13 s on 4 vCPUs (Intel Xeon).", "phonopy, phonon density of states from given force constants (20 atoms): 5 s on 4 vCPUs (Intel Xeon).", "phonopy, phonon dispersion from given force constants (20 atoms): 1 s on 4 vCPUs (Intel Xeon).", "Together these used 231 vCPU-hours."]}}